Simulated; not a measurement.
{"formula": "Zr3Au", "space_group": "Pm-3n", "property": "relaxed structure and ground state", "method": {"name": "r²SCAN", "program": "dft", "spin_orbit_shift_from": {"band gap": "r²SCAN+SOC", "formation energy": "r²SCAN+SOC"}, "in_general": "The crystal is relaxed with density functional theory in a plane-wave PAW code, using r²SCAN, a meta-GGA functional, with spin. DFT starts from a learned potential's guess (PET-MAD or PET-OMat) where that lies near the starting structure, and from the starting structure too where the guess goes far. A few collinear magnetic orders are tried wherever a moment survives, and the relaxation keeps the starting symmetry unless such an order lowers it. All this is at 0 K, for perfectly ordered crystals, without zero-point energy, spin–orbit coupling, a Hubbard U or long-range dispersion forces."}, "values": {"volume_Å3_per_atom": 20.89, "density_g_per_cm3": 9.35, "formation_energy_eV_per_atom": -0.375, "cohesive_energy_eV_per_atom": 5.5, "band_gap_eV": 0.0, "formation_energy_with_spin_orbit_eV_per_atom": -0.406, "band_gap_with_spin_orbit_eV": 0.0, "magnetic_order": "none"}, "structure": {"cell": {"a": 5.508}, "sites": [["Zr", "6c", 0.25, 0, 0.5], ["Au", "2a", 0, 0, 0]], "relaxed_in": "r²SCAN", "starting_structure": "a measured one from the Crystallography Open Database", "before_relaxation": {"space_group": "Pm-3n", "cell": {"a": 5.486}, "sites": [["Zr", "6c", 0.25, 0, 0.5], ["Au", "2a", 0, 0, 0]]}}, "measured": ["Measured at an unlisted temperature: a = 5.486 Å (Zeitschrift für Metallkunde 53, 433, 1962; COD 1510331). The relaxed volume is 1.2% larger."], "notes_on_the_results": {"notes": ["Relaxed Zr₃Au: space group Pm-3n, 8 atoms in the primitive cell, 20.89 Å³ per atom, 9.35 g/cm³", "Neighbours: Zr has 10 Zr (2 at 2.75 and 8 at 3.37 Å) and 4 Au at 3.08 Å. Au has 12 Zr at 3.08 Å [icosahedron].", "Formation energy: −0.375 eV per atom, from ω-Zr (space group P6/mmm, lower in r²SCAN than its usual form) and fcc Au (space group Fm-3m).", "Magnetism: no moments. No lower state came from starting with parallel or opposed spins.", "Band gap (r²SCAN): none, so it is a metal. The density of states at the Fermi level, averaged over about 0.1 eV, is 0.92 per eV per atom.", "In r²SCAN it is a metal with spin–orbit coupling and without it. The coupling lowers the density of states at the Fermi level by 0.01 per eV per atom, to 0.91.", "In r²SCAN the coupling lowers the formation energy by 0.031 eV per atom, to −0.406."]}, "run_times": {"this_calculation": ["r²SCAN single point, 16 runs: from 8 s (8 atoms, 256 k-points, light settings) to 95 s (16 atoms, 128 k-points, spin-polarised, light settings) on 4 vCPUs, summing to 9.3 min.", "r²SCAN relaxation (8 atoms, 256 k-points, 4 steps): 13 s on 4 vCPUs (Intel Xeon Platinum 8259CL).", "r²SCAN single point with band energies (8 atoms, 256 k-points, bands at 68 k-points): 4 s on 16 vCPUs (Intel Xeon).", "r²SCAN single point with density of states (8 atoms, 108 k-points, 864-point k-mesh for the density of states): 6 s on 4 vCPUs (AMD EPYC 9R45).", "r²SCAN+SOC single point with density of states (8 atoms, 108 k-points, 864-point k-mesh for the density of states): 23 s on 4 vCPUs (AMD EPYC 9R45).", "Together these used 41 vCPU-minutes."]}}